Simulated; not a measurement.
{"formula": "Ni3OF5", "space_group": "Pm", "property": "relaxed structure and formation energy", "method": {"name": "r²SCAN+U (U = 2.4 eV on Ni)", "program": "dft", "known_error": "On oxides and halides with a U in our tests, it missed measured formation enthalpies by 0.03 eV per atom and volumes by 1% on average. Its competing phases and elements may have used any of our builds. Put on one zero, their energies agreed within 0.13 meV per atom in nine of ten, but about one magnetic run in fifty ended in another state."}, "notes": ["A learned potential took the relaxation's first steps, and DFT finished it. No distortion of lower symmetry was looked for, except any that an order of spins or orbitals brings, so the crystal may be unstable against one.", "The hull is built from a list of measured and predicted phases of these elements, in the same method. Most of those were relaxed by a learned potential and then loosely by DFT, which in a few left the potential's cell as it was.", "The energies of the metals with a U, and of O₂, F₂ and Cl₂, each have a shift that is fitted to measured formation enthalpies.", "In our tests on fluorides of Cr and Co, the method favoured the metal's higher valence by about 0.2 eV per metal atom, which bears on the energy above the hull.", "A label such as Ni1 counts that element's sites, in the structure's order.", "The formation energy is relative to Ni's fitted energy, O₂'s fitted energy and F₂'s fitted energy.", "Its gap is called direct or indirect in the zone of the magnetic cell, which is twice as large as the crystal's primitive cell and folds its bands.", "In our tests on five chlorides and bromides, the gap in r²SCAN with a U was up to 1.5 eV too narrow. We have tested no fluoride, whose gap may be several eV too narrow.", "r²SCAN+U can choose the wrong magnetic order, or give one to a crystal that really has none."], "structure": {"cell": {"a": 6.578, "b": 3.055, "c": 10.413, "beta": 108.57}, "sites": [["Ni", "1a", 0, 0, 0], ["Ni", "1a", 0.3153, 0, 0.6571], ["Ni", "1a", 0.6519, 0, 0.3281], ["Ni", "1b", 0.158, 0.5, 0.341], ["Ni", "1b", 0.4789, 0.5, 0.9937], ["Ni", "1b", 0.8181, 0.5, 0.6642], ["O", "1a", 0.2201, 0, 0.4637], ["O", "1b", 0.1864, 0.5, 0.9983], ["F", "1a", 0.0869, 0, 0.2033], ["F", "1a", 0.4194, 0, 0.86], ["F", "1a", 0.5569, 0, 0.1269], ["F", "1a", 0.7497, 0, 0.5311], ["F", "1a", 0.8859, 0, 0.7954], ["F", "1b", 0.1212, 0.5, 0.6654], ["F", "1b", 0.4542, 0.5, 0.3259], ["F", "1b", 0.5171, 0.5, 0.6643], ["F", "1b", 0.788, 0.5, 0.9962], ["F", "1b", 0.8505, 0.5, 0.333]], "relaxed_in": "r²SCAN+U (U = 2.4 eV on Ni)", "before_relaxation": {"source": "a calculated one from the Alexandria database", "space_group": "Pm", "cell": {"a": 6.649, "b": 3.095, "c": 10.51, "beta": 108.41}, "sites": [["Ni", "1a", 0, 0, 0], ["Ni", "1a", 0.3192, 0, 0.6587], ["Ni", "1a", 0.6547, 0, 0.3286], ["Ni", "1b", 0.1597, 0.5, 0.3405], ["Ni", "1b", 0.4821, 0.5, 0.9944], ["Ni", "1b", 0.8211, 0.5, 0.6643], ["O", "1a", 0.2214, 0, 0.4641], ["O", "1b", 0.1873, 0.5, 0.9979], ["F", "1a", 0.0917, 0, 0.2038], ["F", "1a", 0.4234, 0, 0.8616], ["F", "1a", 0.5566, 0, 0.1271], ["F", "1a", 0.7548, 0, 0.5319], ["F", "1a", 0.8874, 0, 0.7949], ["F", "1b", 0.1248, 0.5, 0.6666], ["F", "1b", 0.4585, 0.5, 0.3286], ["F", "1b", 0.5192, 0.5, 0.6638], ["F", "1b", 0.7916, 0.5, 0.9974], ["F", "1b", 0.8514, 0.5, 0.3319]]}}, "values": {"formation_energy_eV_per_atom": -1.992, "energy_above_hull_meV_per_atom": 70, "band_gap_eV": 0.94, "gap_is_direct": true, "least_direct_gap_eV": 0.94, "density_g_per_cm3": 4.81, "volume_Å3_per_atom": 11.02, "magnetic_order": "antiferromagnetic", "kind_of_order_is_decided_in_this_method": true, "net_moment_μB_per_formula_unit": 0.0, "dimensions_of_bonding": 3, "is_polar": true, "nearest_neighbours_Å": {"Ni–O": 1.91, "Ni–F": 1.98}, "neighbours": {"Ni1 and Ni4": "2 O at 1.95 to 1.96 Å and 4 F at 2.00 to 2.06 Å [NiO₂F₄ octahedron, angles 80 to 103°]", "Ni2 and Ni5": "1 O at 1.91 to 1.94 Å and 5 F at 2.00 to 2.03 Å [NiOF₅ octahedron, angles 81 to 99°]", "Ni3 and Ni6": "6 F at 1.98 to 2.01 Å [NiF₆ octahedron, angles 80 to 100°]", "O1 and O2": "3 Ni at 1.91 to 1.96 Å", "F1, F2, F4 and F5": "3 Ni at 2.00 to 2.05 Å", "F3, F6, F7, F8 and F10": "3 Ni at 1.98 to 2.02 Å", "F9": "3 Ni (1 at 2.03 and 2 at 2.06 Å)"}, "shortest_distances_of_other_pairs_Å": {"Ni–Ni": 3.06}, "lowest_mixture_of_other_formulas": [{"formula": "NiF2", "space_group": "P4_2/mnm", "share_of_atoms": 0.833, "formation_energy_eV_per_atom": -2.309, "structure_is_from": "the Materials Project"}, {"formula": "Ni7O8", "space_group": "Fm-3m", "share_of_atoms": 0.119, "formation_energy_eV_per_atom": -1.166, "structure_is_from": "our own calculations"}, {"formula": "O2", "share_of_atoms": 0.048}], "energy_above_that_mixture_meV_per_atom": 70}, "notes_on_the_results": {"notes": ["Through their 2 O and 4 F, Ni1 and Ni4 each share edges with 2 Ni, and corners with 8 Ni (Ni–O/F–Ni 128 to 132°). Through their 1 O and 5 F, Ni2 and Ni5 each share edges with 2 Ni, and corners with 8 Ni (Ni–O/F–Ni 128 to 132°). Through their 6 F, Ni3 and Ni6 each share edges with 2 Ni, and corners with 8 Ni (Ni–F–Ni 130 to 131°).", "Another structure of this formula, one from the Materials Project in space group Amm2, lies 2 meV per atom below the crystal, which counts as a tie, and has nearly the same volume.", "Occupations of the d shells' natural orbitals, out of 1 for each spin, with U = 2.4 eV on Ni: Ni1, majority 1.00 × 5 and minority 1.00, 0.94 × 2, 0.16, 0.13; Ni2, majority 1.00 × 4, 0.99 and minority 1.00 × 2, 0.91, 0.15, 0.10; Ni3, majority 1.00 × 5 and minority 1.00 × 3, 0.10 × 2; Ni4, majority 1.00 × 5 and minority 1.00, 0.94 × 2, 0.16, 0.13. Other sites are left out."]}, "run_times": {"relaxation_and_ground_state": ["The learned potential PET-OMat, first guess at the structure, which DFT may not use (18 atoms): 9 s on 4 vCPUs (AMD EPYC).", "r²SCAN+U single point, 28 runs (18 atoms): from 24 s (60 k-points, light settings) to 68 s (72 k-points, spin-polarised, light settings) on 4 vCPUs (Intel Xeon), summing to 22 min.", "r²SCAN+U single point, 31 runs (spin-polarised): from 19 s (36 atoms, 30 k-points, light settings) to 2.4 min (36 atoms, 100 k-points) on 16 vCPUs (Intel Xeon), summing to 20 min.", "r²SCAN+U relaxation, 4 runs (spin-polarised): from 37 s (18 atoms, 96 k-points, 5 steps) to 2.9 min (36 atoms, 100 k-points, 4 steps) on 16 vCPUs (Intel Xeon), summing to 5.4 min.", "r²SCAN+U single point with band energies, 2 runs (36 atoms, 100 k-points, spin-polarised): 44 s (bands at 5 k-points) and 2.3 min (bands at 111 k-points) on 16 vCPUs (AMD EPYC).", "Together these used 8.9 vCPU-hours."]}}